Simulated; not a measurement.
{"formula": "Cs2Hg3Ge2S8", "space_group": "P-1", "property": "phonon spectrum", "method": {"name": "harmonic phonons by finite displacements in r²SCAN+rVV10", "program": "The DFT code for the forces and phonopy 4.13 for the interpolation, with our own scripts for the force constants and sums", "known_error": "In our tests of r²SCAN on insulators without moments, the highest optical frequency at Γ, without any longitudinal shift, was typically 1.3% from the measured one (91 crystals) and the entropy at 298 K 1.2% (62), with nine in ten within about 6 and 4%, but one soft polar mode was 30% too low."}, "notes": ["The force constants are from frozen waves at 8 distinct wavevectors, on a superlattice that is at least 13 Å across.", "The LO–TO splitting is from Born charges and ε∞ found by perturbation theory with r²SCAN.", "The optical frequencies at Γ are without the shift of the longitudinal modes.", "The sums over the modes are given whether or not the crystal survives to each temperature, and leave out anharmonicity and thermal expansion.", "An instability between the calculated wavevectors could be missed, as could a weak one to a uniform strain.", "The Debye temperature is that of a Debye spectrum with the same mean frequency, and can lie far from the usual one, which rests on the sound waves.", "The dispersion's lines are in the reciprocal axes of the conventional cell, and run from Γ up to the wave that doubles the primitive cell. A point with * is interpolated, which is least sure for the lowest branches, and can make a real mode imaginary. At ζ = 0 the longitudinal modes have their shift for that direction.", "Wavevectors q are in the reciprocal axes of the conventional cell.", "The values leave out spin–orbit coupling.", "The remaining notes are on the crystal's structure and ground state.", "The gap in r²SCAN+rVV10 is typically 20 to 30% too narrow, by our tests."], "values": {"has_imaginary_modes": false, "highest_frequency_cm-1": 407, "optical_frequencies_at_gamma_cm-1": [29, 29, 35, 39, 46, 48, 48, 48, 49, 56, 56, 59, 82, 86, 90, 92, 95, 106, 114, 122, 129, 141, 156, 170, 179, 180, 224, 235, 271, 272, 302, 307, 339, 350, 351, 354, 368, 372, 380, 384, 389, 392], "highest_longitudinal_frequency_at_gamma_cm-1": 407, "frequencies_at_zone_boundary_cm-1": {"q = (0, 1/2, 1/2)": [14, 25, 27, 28, 34, 39, 40, 42, 43, 46, 50, 50, 54, 57, 65, 85, 89, 90, 99, 99, 106, 121, 126, 127, 140, 159, 165, 178, 183, 224, 234, 272, 273, 305, 306, 326, 349, 354, 364, 366, 379, 382, 384, 387, 407], "q = (1/2, 1/2, 1/2)": [16, 31, 34, 35, 41, 42, 44, 44, 45, 46, 53, 55, 55, 60, 71, 83, 92, 94, 98, 107, 110, 120, 126, 129, 143, 157, 166, 177, 182, 226, 232, 270, 274, 303, 303, 327, 352, 353, 366, 374, 380, 382, 383, 397, 398], "q = (1/2, 1/2, 0)": [19, 27, 30, 36, 37, 40, 41, 42, 45, 52, 56, 56, 57, 60, 66, 81, 90, 94, 97, 113, 114, 120, 124, 133, 138, 162, 162, 176, 181, 230, 231, 271, 273, 300, 304, 327, 350, 356, 368, 372, 380, 381, 385, 398, 399], "q = (0, 1/2, 0)": [20, 25, 28, 31, 38, 38, 42, 43, 44, 46, 50, 52, 54, 58, 66, 84, 84, 92, 96, 99, 103, 118, 124, 130, 140, 155, 169, 179, 180, 224, 235, 272, 274, 306, 306, 326, 350, 353, 363, 368, 381, 382, 385, 385, 404], "q = (0, 0, 1/2)": [20, 21, 23, 24, 36, 38, 40, 42, 44, 49, 50, 51, 56, 57, 58, 80, 82, 89, 99, 101, 104, 119, 122, 129, 141, 162, 164, 178, 185, 225, 234, 274, 274, 307, 313, 339, 348, 353, 357, 368, 373, 381, 388, 394, 395], "q = (1/2, 0, 0)": [24, 28, 30, 33, 36, 37, 40, 42, 45, 50, 53, 54, 56, 60, 63, 80, 85, 92, 95, 112, 114, 116, 123, 132, 142, 163, 165, 175, 180, 231, 232, 271, 273, 302, 304, 341, 349, 354, 356, 374, 378, 380, 382, 393, 401], "q = (1/2, 0, 1/2)": [26, 26, 28, 35, 36, 37, 38, 43, 46, 48, 50, 52, 56, 64, 64, 79, 90, 91, 99, 108, 111, 119, 123, 129, 145, 159, 167, 178, 179, 228, 232, 271, 274, 301, 304, 340, 351, 354, 354, 374, 377, 381, 382, 393, 402]}, "dispersion_cm-1": {"(ζ, 0, 0)": {"ζ = 0": [0, 0, 0, 29, 32, 35, 39, 46, 48, 48, 48, 49, 56, 56, 59, 82, 86, 90, 94, 106, 108, 114, 122, 129, 142, 156, 172, 179, 182, 235, 238, 271, 272, 304, 307, 339, 349, 353, 356, 368, 379, 380, 389, 390, 400], "ζ = 1/4*": [15, 19, 29, 33, 35, 39, 40, 44, 46, 47, 50, 54, 56, 56, 60, 82, 86, 89, 95, 108, 111, 114, 123, 129, 142, 159, 169, 177, 182, 232, 235, 271, 273, 303, 306, 340, 349, 354, 356, 370, 378, 381, 385, 392, 400], "ζ = 1/2": [24, 28, 30, 33, 36, 37, 40, 42, 45, 50, 53, 54, 56, 60, 63, 80, 85, 92, 95, 112, 114, 116, 123, 132, 142, 163, 165, 175, 180, 231, 232, 271, 273, 302, 304, 341, 349, 354, 356, 374, 378, 380, 382, 393, 401]}, "(0, ζ, 0)": {"ζ = 0": [0, 0, 0, 29, 30, 35, 39, 46, 48, 48, 48, 49, 56, 56, 64, 82, 87, 90, 93, 98, 106, 114, 122, 129, 142, 156, 171, 179, 179, 224, 235, 272, 273, 304, 307, 339, 349, 352, 354, 368, 373, 380, 384, 389, 402], "ζ = 1/4*": [14, 18, 23, 29, 33, 38, 42, 44, 46, 47, 49, 52, 55, 58, 63, 82, 86, 90, 95, 98, 104, 116, 123, 129, 141, 155, 170, 179, 180, 224, 235, 272, 273, 305, 307, 331, 350, 353, 360, 368, 378, 381, 384, 387, 404], "ζ = 1/2": [20, 25, 28, 31, 38, 38, 42, 43, 44, 46, 50, 52, 54, 58, 66, 84, 84, 92, 96, 99, 103, 118, 124, 130, 140, 155, 169, 179, 180, 224, 235, 272, 274, 306, 306, 326, 350, 353, 363, 368, 381, 382, 385, 385, 404]}, "(0, 0, ζ)": {"ζ = 0": [0, 0, 0, 29, 29, 35, 39, 46, 48, 48, 49, 49, 56, 56, 62, 82, 90, 91, 94, 105, 106, 114, 122, 129, 142, 156, 170, 179, 183, 224, 235, 272, 275, 307, 315, 339, 349, 352, 355, 368, 373, 380, 389, 391, 398], "ζ = 1/4*": [11, 13, 23, 27, 30, 36, 39, 44, 44, 48, 49, 53, 55, 58, 60, 80, 87, 90, 96, 103, 105, 117, 122, 129, 141, 158, 168, 178, 184, 224, 234, 273, 275, 307, 314, 339, 349, 352, 356, 368, 373, 380, 388, 392, 397], "ζ = 1/2": [20, 21, 23, 24, 36, 38, 40, 42, 44, 49, 50, 51, 56, 57, 58, 80, 82, 89, 99, 101, 104, 119, 122, 129, 141, 162, 164, 178, 185, 225, 234, 274, 274, 307, 313, 339, 348, 353, 357, 368, 373, 381, 388, 394, 395]}}, "density_of_states": {"bin_width_cm-1": 25, "percent_of_modes": [3, 19, 11, 9, 7, 6, 4, 4, 0, 4, 4, 0, 4, 4, 8, 10, 1]}, "mean_frequency_cm-1": 172, "mean_frequency_by_element_cm-1": {"Cs": 51, "Hg": 65, "Ge": 208, "S": 233}, "debye_temperature_of_the_mean_frequency_K": 329, "widest_gap_cm-1": 38, "branch_groups": [{"branches": 15, "range_cm-1": [0, 71], "kinetic_energy_percent": {"Hg": 49, "Cs": 36}}, {"branches": 10, "range_cm-1": [78, 145], "kinetic_energy_percent": {"S": 64, "Ge": 21}}, {"branches": 4, "range_cm-1": [155, 186], "kinetic_energy_percent": {"S": 72, "Ge": 24}}, {"branches": 2, "range_cm-1": [224, 239], "kinetic_energy_percent": {"S": 91}}, {"branches": 2, "range_cm-1": [270, 277], "kinetic_energy_percent": {"S": 93}}, {"branches": 2, "range_cm-1": [300, 315], "kinetic_energy_percent": {"S": 90}}, {"branches": 1, "range_cm-1": [326, 341], "kinetic_energy_percent": {"S": 97}}, {"branches": 9, "range_cm-1": [348, 407], "kinetic_energy_percent": {"S": 75, "Ge": 23}}], "zero_point_energy_meV_per_atom": 31.9, "vibrational_free_energy_meV_per_atom": {"50 K": 30, "100 K": 23, "200 K": -3, "298 K": -39, "600 K": -192, "1000 K": -453}, "vibrational_entropy_J_per_K_mol_atoms": {"50 K": 8.9, "100 K": 17.9, "200 K": 30.8, "298 K": 39.7, "600 K": 56.3, "1000 K": 68.9}, "isochoric_heat_capacity_J_per_K_mol_atoms": {"50 K": 10.5, "100 K": 15.8, "200 K": 21.1, "298 K": 23.0, "600 K": 24.4, "1000 K": 24.7}, "isochoric_specific_heat_at_298_K_J_per_g_K": 0.271, "mean_on_site_force_constant_N_per_m": {"Cs": 24, "Hg": 107, "Ge": 262, "S": 127}, "rms_displacement_along_one_axis_at_298_K_Å": {"Cs": 0.181, "Hg": 0.168, "Ge": 0.129, "S": 0.149}, "rms_displacement_along_one_axis_at_0_K_Å": {"Cs": 0.053, "Hg": 0.045, "Ge": 0.045, "S": 0.059}, "rms_displacement_by_axis_at_298_K_Å": {"Cs": {"a": 0.173, "b": 0.194, "c": 0.186}, "Hg": {"a": 0.184, "b": 0.18, "c": 0.15}, "Ge": {"a": 0.116, "b": 0.134, "c": 0.13}, "S": {"a": 0.144, "b": 0.156, "c": 0.15}}}, "structure": {"cell": {"a": 6.601, "b": 7.812, "c": 9.03, "alpha": 107.9, "beta": 91.8, "gamma": 108.33}, "sites": [["Cs", "2i", 0.3938, 0.5414, 0.7546], ["Hg", "1a", 0, 0, 0], ["Hg", "2i", 0.1929, 0.9265, 0.6171], ["Ge", "2i", 0.2335, 0.8355, 0.2357], ["S", "2i", -0.0007, 0.7037, 0.0122], ["S", "2i", 0.1663, 0.647, 0.3815], ["S", "2i", 0.2159, 0.1187, 0.3722], ["S", "2i", 0.4487, 0.1372, 0.8488]], "relaxed_in": "r²SCAN+rVV10", "starting_structure": "a calculated one from the Materials Cloud three-dimensional crystals database, as copied in the data set Massive Atomic Diversity"}, "ground_state": {"method": "r²SCAN+rVV10", "program": "dft", "energy_above_hull_meV_per_atom": 0, "magnetic_order": "none"}, "notes_on_the_results": {"notes": ["The zone's boundary is listed only where a wave doubles the cell. The softest mode there has 43% of its kinetic energy on Hg, 23% on Cs, 22% on S and 13% on Ge."]}, "run_times": {"this_property": ["r²SCAN+rVV10 single point, 217 runs: from 10 s (15 atoms, 64 k-points) to 49 s (30 atoms, 32 k-points) on 16 vCPUs, summing to 83 min.", "r²SCAN DFPT permittivity and Born charges with their ground state (15 atoms, 48 k-points, further k-points of its own for the field's response): 60 s on 16 vCPUs (AMD EPYC).", "phonopy, phonon spectrum and thermal properties from given force constants (15 atoms): 6 s on 4 vCPUs (AMD EPYC).", "phonopy, phonon density of states from given force constants (15 atoms): 3 s on 4 vCPUs (AMD EPYC).", "phonopy, phonon dispersion from given force constants (15 atoms): 2 s on 4 vCPUs (AMD EPYC).", "Together these used 22 vCPU-hours."]}}